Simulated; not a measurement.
{"material": "amorphous Si₀.₇Ho₀.₃O₁.₈₅ on GaN", "family": "amorphous insulators on GaN and silicon carbide", "design": {"channel": "GaN", "host": "Si", "guest": "Ho", "share": 0.3, "nitrogen": 0}, "what": "one cell of amorphous Si₀.₇Ho₀.₃O₁.₈₅", "formula": "Ho12O74Si28", "method": "Quenched from the melt with the learned potential PET-MAD, which also gave the vibrations, and relaxed with its cell in r²SCAN (our DFT code). The gap with vibrations is from one snapshot, so its difference from the gap at rest is noisy. A gap is at Γ. It passes over one filled level for every 20 anions, and up to as many empty ones that are spread over fewer than ten atoms. The optical permittivity is from r²SCAN in VASP.", "check_against_measurements": {"summary": "Barriers for holes were compared with 18 photoemission values from three groups, mostly of simple oxides on GaN. A change of insulator within one group's values was 0.63 eV off, against 1.03 eV for predicting no change, but among the metal oxides alone it was hardly better than predicting no change. Barriers for electrons failed the same check (1.6 eV off, no better than no change), and oxynitrides, the interface's own dipole and the other properties are unchecked.", "properties": {"barrier for holes": {"bar": "missed, with an error in a change of 0.63 eV, where 0.5 was allowed and predicting no change gives 1.03", "least_change_taken_as_resolved": "0.65 eV"}}, "failed": {"barrier for electrons": "an error in a change of 1.63 eV, against a bar of 0.50 and 1.60 for predicting no change"}}, "known_limit": "Against 12 measured cases on GaN and SiC, ten of this method's conduction edges were within about 0.8 eV, as often high as low. MgO's was about 3 eV too low, and that of an oxide of Al and Ti 1.5 eV too high. So a change in the barrier for electrons between insulators was no better than predicting none. Where our DFT code holds a lanthanide's 4f shell in the core, it uses pslibrary's PAW files with an added f projector. That projector was set by agreement with VASP, so a repeat in VASP isn't wholly independent.", "caveats": ["The learned potential treated Ho as Y. DFT has Ho with its 4f shell in the core, so the edges leave out any 4f levels.", "By our own rule, a cell is partly crystallised if its cations' strongest Bragg peak is over half a perfect crystal's. Glassy ones have 0.15 to 0.4 of it, and some lie between.", "The hybrid's gaps of these glasses can miss those of real films by about 2 eV either way. Silica's is 9.9 eV against a measured 8.9 (Afanas'ev and Stesmans, 2000), and MgO's barriers on GaN are 2.3 eV for holes and 0.1 for electrons, against a measured 1.2 and 2.8 (Supardan and colleagues, 2019)."], "quench_ps": 13.8, "partly_crystallised": false, "density_g_cm3": 3.9, "optical_permittivity_zz": 2.516, "gap_ev": {"r2scan": 4.73, "hse06": 5.813, "dielectric_dependent_pbe0": 8.013, "dielectric_dependent_pbe0_with_vibrations": 8.307}, "cations": {"Ho": {"anions_around": 6.0, "median_bond_angstrom": 2.269}, "Si": {"anions_around": 4.0, "median_bond_angstrom": 1.623}}, "largest_force_left_ev_angstrom": 0.039, "structure_from_learned_potential": {"lattice_angstrom": [[11.984, 0.0, 0.0], [0.0, 11.984, 0.0], [0.0, 0.0, 11.984]], "sites_fractional": [["Si", 0.5962, 0.1632, 0.4653], ["Ho", 0.7374, 0.9868, 0.2993], ["Ho", 0.7935, 0.1518, 0.0335], ["Ho", 0.0903, 0.0379, 0.4424], ["Si", 0.5591, 0.0468, 0.0512], ["O", 0.5227, 0.4665, 0.0006], ["O", 0.7452, 0.1505, 0.2125], ["O", 0.7978, 0.3283, 0.0052], ["Si", 0.9292, 0.6267, 0.1752], ["O", 0.5992, 0.1659, 0.006], ["O", 0.9583, 0.7249, 0.0852], ["O", 0.4621, 0.1624, 0.5009], ["Si", 0.3638, 0.545, 0.7422], ["O", 0.6554, 0.9807, 0.1166], ["O", 0.3577, 0.2703, 0.9978], ["O", 0.3842, 0.5739, 0.8735], ["O", 0.1682, 0.0337, 0.9742], ["O", 0.836, 0.6712, 0.2619], ["O", 0.2256, 0.4934, 0.3028], ["Ho", 0.4985, 0.2706, 0.8992], ["O", 0.139, 0.8956, 0.3522], ["Si", 0.958, 0.7762, 0.837], ["Ho", 0.3201, 0.821, 0.6703], ["Si", 0.3742, 0.0563, 0.4684], ["O", 0.2539, 0.9885, 0.1927], ["O", 0.9867, 0.4453, 0.8722], ["Si", 0.9918, 0.4253, 0.5197], ["O", 0.0462, 0.514, 0.4326], ["O", 0.764, 0.8901, 0.5656], ["Ho", 0.1239, 0.5187, 0.7614], ["O", 0.8655, 0.9269, 0.0779], ["Si", 0.1758, 0.8784, 0.2267], ["Si", 0.7366, 0.0856, 0.7677], ["O", 0.2348, 0.865, 0.8277], ["O", 0.5076, 0.7369, 0.5846], ["O", 0.3032, 0.4773, 0.0531], ["O", 0.2563, 0.1172, 0.4953], ["Si", 0.9845, 0.2742, 0.3351], ["O", 0.0135, 0.3005, 0.4664], ["Si", 0.9762, 0.8557, 0.0655], ["O", 0.8321, 0.8006, 0.8589], ["Si", 0.7787, 0.5037, 0.6274], ["O", 0.4467, 0.066, 0.1235], ["Si", 0.5053, 0.576, 0.3246], ["Si", 0.1458, 0.948, 0.8789], ["O", 0.7806, 0.0402, 0.8842], ["O", 0.6869, 0.2141, 0.7849], ["O", 0.4054, 0.9496, 0.5419], ["O", 0.6584, 0.2164, 0.571], ["Si", 0.845, 0.9942, 0.5557], ["Si", 0.3774, 0.7363, 0.1847], ["O", 0.0509, 0.1604, 0.3026], ["O", 0.684, 0.5946, 0.5923], ["O", 0.6875, 0.3731, 0.2054], ["O", 0.2946, 0.4267, 0.7287], ["O", 0.049, 0.6007, 0.2338], ["Si", 0.0664, 0.9168, 0.6696], ["O", 0.4452, 0.4658, 0.2757], ["O", 0.4035, 0.029, 0.3381], ["O", 0.9672, 0.1849, 0.0695], ["O", 0.8882, 0.5151, 0.1159], ["O", 0.4418, 0.1133, 0.8184], ["O", 0.8515, 0.2876, 0.3292], ["O", 0.3067, 0.3136, 0.2114], ["O", 0.5066, 0.3101, 0.7036], ["O", 0.8173, 0.0809, 0.6597], ["O", 0.9926, 0.646, 0.8567], ["O", 0.0761, 0.0025, 0.7742], ["Si", 0.6381, 0.2893, 0.6809], ["Si", 0.4122, 0.5436, 0.004], ["Si", 0.3293, 0.4046, 0.3113], ["O", 0.2722, 0.6377, 0.7016], ["O", 0.6957, 0.715, 0.0984], ["O", 0.3346, 0.3597, 0.4375], ["O", 0.6237, 0.0123, 0.7353], ["O", 0.6246, 0.034, 0.4429], ["O", 0.8664, 0.0382, 0.429], ["Ho", 0.5858, 0.8989, 0.5817], ["Si", 0.893, 0.5438, 0.8492], ["Si", 0.5491, 0.6104, 0.5769], ["Si", 0.0919, 0.4973, 0.3074], ["O", 0.2432, 0.7659, 0.1923], ["O", 0.0131, 0.8014, 0.7166], ["O", 0.8675, 0.5536, 0.7155], ["O", 0.4654, 0.8886, 0.75], ["O", 0.4339, 0.8607, 0.1843], ["O", 0.4787, 0.5411, 0.6716], ["O", 0.5458, 0.9599, 0.9414], ["O", 0.7093, 0.4016, 0.6807], ["O", 0.6242, 0.6015, 0.2659], ["O", 0.9798, 0.9709, 0.5811], ["Si", 0.3889, 0.9852, 0.2124], ["Ho", 0.7046, 0.4792, 0.0639], ["Ho", 0.3505, 0.2923, 0.5944], ["Si", 0.727, 0.2698, 0.2743], ["O", 0.6802, 0.8185, 0.3036], ["O", 0.0619, 0.4302, 0.6322], ["O", 0.8593, 0.4561, 0.529], ["O", 0.0702, 0.9065, 0.1463], ["O", 0.1745, 0.903, 0.594], ["O", 0.4195, 0.6785, 0.2986], ["O", 0.0374, 0.3786, 0.2592], ["Ho", 0.7186, 0.8569, 0.9867], ["Ho", 0.9701, 0.3667, 0.0429], ["O", 0.7825, 0.5549, 0.9163], ["O", 0.5177, 0.5572, 0.4571], ["Ho", 0.1263, 0.1357, 0.1136], ["Si", 0.2832, 0.3446, 0.0778], ["Si", 0.7061, 0.7085, 0.2336], ["Si", 0.5059, 0.9981, 0.8135], ["O", 0.6267, 0.2434, 0.3645], ["O", 0.1535, 0.3122, 0.0582], ["O", 0.4136, 0.6614, 0.077], ["O", 0.0336, 0.8564, 0.9327]]}, "structure_after_r2scan": {"lattice_angstrom": [[11.777, 0.324, 0.339], [0.324, 11.984, -0.368], [0.339, -0.368, 11.946]], "sites_fractional": [["Si", 0.5976, 0.1694, 0.4477], ["Ho", 0.7644, 0.9734, 0.2745], ["Ho", 0.7924, 0.1922, 0.0161], ["Ho", 0.0888, 0.0702, 0.4342], ["Si", 0.5668, 0.0355, 0.0558], ["O", 0.531, 0.4611, 0.9948], ["O", 0.7698, 0.1328, 0.2004], ["O", 0.8069, 0.361, 0.966], ["Si", 0.9283, 0.629, 0.1861], ["O", 0.6044, 0.1529, 0.0114], ["O", 0.9798, 0.7015, 0.0835], ["O", 0.4617, 0.1685, 0.4909], ["Si", 0.3624, 0.5515, 0.7513], ["O", 0.6475, 0.9623, 0.1309], ["O", 0.3542, 0.2609, 0.9995], ["O", 0.3763, 0.5718, 0.8845], ["O", 0.1573, 0.0307, 0.9773], ["O", 0.8302, 0.6979, 0.2671], ["O", 0.2208, 0.5006, 0.3154], ["Ho", 0.4997, 0.2473, 0.8958], ["O", 0.1291, 0.9157, 0.3519], ["Si", 0.9436, 0.8, 0.8233], ["Ho", 0.3389, 0.8188, 0.6703], ["Si", 0.3774, 0.0598, 0.4749], ["O", 0.2483, 0.9867, 0.1846], ["O", 0.9921, 0.478, 0.8756], ["Si", 0.9965, 0.4048, 0.5325], ["O", 0.037, 0.5045, 0.4547], ["O", 0.7887, 0.8916, 0.533], ["Ho", 0.1216, 0.5334, 0.7469], ["O", 0.8522, 0.8851, 0.1002], ["Si", 0.1703, 0.8835, 0.2259], ["Si", 0.7429, 0.0871, 0.7567], ["O", 0.2358, 0.856, 0.828], ["O", 0.5153, 0.7366, 0.5682], ["O", 0.3098, 0.4781, 0.0665], ["O", 0.2559, 0.1257, 0.5173], ["Si", 0.9813, 0.2766, 0.3264], ["O", 0.0168, 0.2835, 0.4593], ["Si", 0.9783, 0.8347, 0.0665], ["O", 0.8148, 0.8254, 0.8574], ["Si", 0.7645, 0.4897, 0.6403], ["O", 0.4436, 0.0587, 0.1236], ["Si", 0.4993, 0.5675, 0.3389], ["Si", 0.1419, 0.9457, 0.8767], ["O", 0.8116, 0.0805, 0.8657], ["O", 0.6667, 0.2101, 0.7717], ["O", 0.4266, 0.9579, 0.5413], ["O", 0.655, 0.2319, 0.5514], ["Si", 0.8606, 0.9994, 0.5355], ["Si", 0.3801, 0.7335, 0.1962], ["O", 0.0524, 0.1622, 0.2808], ["O", 0.6846, 0.5802, 0.5807], ["O", 0.7077, 0.3387, 0.1646], ["O", 0.2909, 0.4383, 0.7284], ["O", 0.0359, 0.6033, 0.2607], ["Si", 0.0751, 0.9259, 0.6603], ["O", 0.445, 0.4601, 0.2788], ["O", 0.3854, 0.0303, 0.3402], ["O", 0.9657, 0.2114, 0.0628], ["O", 0.8803, 0.516, 0.1351], ["O", 0.4557, 0.0902, 0.8321], ["O", 0.8457, 0.2914, 0.3272], ["O", 0.3012, 0.3149, 0.213], ["O", 0.4839, 0.3005, 0.7027], ["O", 0.8124, 0.0904, 0.6363], ["O", 0.9801, 0.6669, 0.8266], ["O", 0.0807, 0.0063, 0.7749], ["Si", 0.6195, 0.2879, 0.6739], ["Si", 0.4152, 0.5395, 0.0075], ["Si", 0.3253, 0.4048, 0.3164], ["O", 0.272, 0.645, 0.7089], ["O", 0.6653, 0.6979, 0.131], ["O", 0.324, 0.3592, 0.439], ["O", 0.6478, 0.9933, 0.7372], ["O", 0.6399, 0.041, 0.4178], ["O", 0.8886, 0.0431, 0.4113], ["Ho", 0.6084, 0.8824, 0.5192], ["Si", 0.8863, 0.5699, 0.8573], ["Si", 0.5475, 0.6068, 0.5774], ["Si", 0.0846, 0.4992, 0.3248], ["O", 0.2433, 0.7645, 0.2032], ["O", 0.9985, 0.8256, 0.7029], ["O", 0.8356, 0.5484, 0.7355], ["O", 0.4791, 0.868, 0.7594], ["O", 0.4352, 0.8549, 0.1928], ["O", 0.4854, 0.5556, 0.6863], ["O", 0.5691, 0.9427, 0.9445], ["O", 0.681, 0.4029, 0.6933], ["O", 0.6316, 0.5893, 0.3014], ["O", 0.9969, 0.9896, 0.5723], ["Si", 0.383, 0.9827, 0.212], ["Ho", 0.7022, 0.4875, 0.0644], ["Ho", 0.3309, 0.2941, 0.5938], ["Si", 0.7341, 0.2561, 0.2597], ["O", 0.654, 0.8183, 0.3393], ["O", 0.0761, 0.4049, 0.6359], ["O", 0.8604, 0.4247, 0.5551], ["O", 0.0667, 0.8934, 0.1434], ["O", 0.1926, 0.8921, 0.5952], ["O", 0.421, 0.6766, 0.3083], ["O", 0.0367, 0.3832, 0.2679], ["Ho", 0.7079, 0.8149, 0.0062], ["Ho", 0.9753, 0.385, 0.0293], ["O", 0.7874, 0.61, 0.9486], ["O", 0.4968, 0.5417, 0.4698], ["Ho", 0.1282, 0.1545, 0.104], ["Si", 0.2832, 0.349, 0.0825], ["Si", 0.69, 0.7053, 0.2623], ["Si", 0.5297, 0.9746, 0.8154], ["O", 0.6218, 0.2469, 0.3447], ["O", 0.1518, 0.33, 0.0594], ["O", 0.4225, 0.6561, 0.0847], ["O", 0.0213, 0.8584, 0.9298]]}, "run_times": ["r²SCAN and HSE06 on the channel's crystal in our DFT code (4 atoms): 11 s on 16 vCPUs (Intel Xeon).", "melt, quench and vibrations of the glass with PET-MAD, 6 runs (114 atoms): 1,840 to 2,635 s each on 4 vCPUs (AMD EPYC).", "r²SCAN relaxation of the glass in our DFT code, 6 runs (114 atoms): 258 to 457 s each on 16 vCPUs (Intel Xeon).", "levels of the glass in our DFT code, once with HSE06 and twice with dielectric-dependent PBE0, 6 runs (114 atoms): 359 to 662 s each on 16 vCPUs (Intel Xeon).", "melt and quench of the insulator on the channel with PET-MAD, 10 runs (291 atoms): 705 to 2,566 s each on 16 vCPUs (AMD EPYC, Intel Xeon).", "r²SCAN relaxation of the stack in our DFT code, 10 runs (381 atoms): 443 to 1,013 s each on 16 vCPUs (Intel Xeon)."]}